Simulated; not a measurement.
{"formula": "YZrRuIr", "space_group": "P4mm", "property": "Mössbauer parameters", "of": {"nucleus": "193Ir"}, "method": {"name": "r²SCAN", "program": "dft", "known_error": "These runs use's own PAW data, which differ from the ground state's."}, "notes": ["Spin–orbit coupling is left out, which can move the gradients at and beside Ir. In our tests it moved some heavy elements' by next to nothing, and Bi's in Bi₂Se₃ by over half."], "values": {"sites": {"Ir": {"isomer_shift_mm_per_s": 1.47, "quadrupole_splitting_mm_per_s": -1.45, "Vzz_1e21_V_per_m2": -9.43, "asymmetry": 0, "Vzz_axis": "along c (towards a neighbouring Ru)"}}}, "structure": {"cell": {"a": 3.341, "c": 6.704}, "sites": [["Y", "1a", 0, 0, 0], ["Zr", "1a", 0, 0, 0.4963], ["Ru", "1b", 0.5, 0.5, 0.2709], ["Ir", "1b", 0.5, 0.5, 0.7292]], "relaxed_in": "r²SCAN", "starting_structure": "a calculated one from the Alexandria database"}, "ground_state": {"method": "r²SCAN", "program": "dft", "energy_above_hull_meV_per_atom": 41, "magnetic_order": "none"}, "notes_on_the_results": {"notes": ["The parameters are for atoms at rest. Velocities are for the γ ray of 73 keV. The splitting has the sign of eQVzz, for the ground level's tabulated quadrupole moment Q of +751 mb (Stone, IAEA, INDC(NDS)-0833, 2021).", "By Löwdin's projections in the DFT code, Ir's d orbitals hold 8.09 electrons, and dxy + dx²−y² − (dxz + dyz)/2 − dz² is +0.03, with z along the axis of Vzz. These counts move charge from anions to cations, so they compare only between sites with like neighbours, and to about 0.03 electron. A positive imbalance makes Vzz more positive, but uneven p orbitals, which aren't counted, often outweigh it.", "The isomer shift is against Ir metal, from the density at the nucleus by a straight line that is fitted to the measured shifts of 7 sites. So few sites make the known error itself unsure, and five of them are complex ions, which we calculated in salts of our own choice."]}, "run_times": {"this_property": ["r²SCAN single point with electric field gradients (4 atoms, 13,750 k-points): 3.0 min on 4 vCPUs (Intel Xeon).", "r²SCAN single point with electric field gradients on a coarser k-mesh as a check (4 atoms, 5,202 k-points): 33 s on 4 vCPUs (Intel Xeon).", "r²SCAN single point (4 atoms, 2,744 k-points): 29 s on 4 vCPUs (AMD EPYC).", "Together these used 16 vCPU-minutes."]}}